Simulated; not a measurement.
{"formula": "Li2VCl4", "space_group": "Cmmm", "property": "refractive index and optical absorption", "method": {"name": "r²SCAN+U by independent particles, moved to HSE06's gap, without excitons, local fields, phonons or spin–orbit coupling", "program": "dft", "known_error": "We have no test on magnets, and in our tests on 54 other crystals with direct gaps over 1.2 eV, it missed the refractive index measured below the gap by 3% on average."}, "notes": ["In a magnet one shift for all transitions is crude, and those within an ion's own shell, which colour many such crystals, are missing.", "The onsets share the error of HSE06's gap. In our tests on 44 magnetic insulators of 3d metals, HSE06 missed the measured gap, mostly an edge of absorption, by 0.7 eV on average, and was usually too wide.", "The remaining notes are on the crystal's structure and ground state.", "In our tests on five chlorides and bromides, the gap in r²SCAN with a U was up to 1.5 eV too narrow.", "r²SCAN+U can choose the wrong magnetic order, or give one to a crystal that really has none."], "structure": {"cell": {"a": 7.277, "b": 10.356, "c": 3.606}, "sites": [["Li", "4e", 0.25, 0.25, 0], ["V", "2c", 0.5, 0, 0.5], ["Cl", "4g", 0.2621, 0, 0], ["Cl", "4j", 0, 0.2593, 0.5]], "relaxed_in": "r²SCAN+U (U = 1 eV on V)", "starting_structure": "a calculated one from the Alexandria database"}, "values": {"refractive_index_at_long_wavelengths": 1.75, "electronic_permittivity": 3.06, "refractive_index_at_589_nm": 1.77, "refractive_index_at_589_nm_by_polarisation": {"along a": 1.76, "along b": 1.77, "along c": 1.79}, "birefringence_at_long_wavelengths": 0.028, "birefringence_at_589_nm": 0.032, "abbe_number": 48, "onset_of_direct_absorption_at_1_per_μm_eV": 4.75, "onset_above_band_gap_eV": 0.28, "onset_of_direct_absorption_at_10_per_μm_eV": 5.69, "direct_absorption_at_589_nm_per_μm": 0, "efficiency_of_an_ideal_solar_cell_0.5_μm_thick_by_direct_absorption_percent": 0.0}, "ground_state": {"method": "r²SCAN+U", "program": "dft", "energy_above_hull_meV_per_atom": 0, "magnetic_order": "antiferromagnetic"}, "notes_on_the_results": {"notes": ["Every transition is moved up by 1.08 eV, which makes the least direct gap 4.47 eV, as in HSE06. That is also its band gap.", "The transition across r²SCAN+U's least direct gap is forbidden or nearly so: its Kane energy 2|p|²/m is under 0.01 eV. The first transition at that point whose mean Kane energy is 1 eV or more lies 2.95 eV higher.", "The polarisations' onsets lie close together: their spread, from where one reaches 1 per μm to where all do, is 0.04 eV.", "Up to 11 eV, the mean ε₂, smoothed by 0.1 eV, has peaks of 0.69 at 5.8 eV and 3.7 at 9.1 eV."]}, "run_times": {"this_property": ["HSE06 single point with band energies (14 atoms, 3×3×3 k-mesh, bands at 6 k-points, spin-polarised): 28 s on 16 vCPUs (Intel Xeon).", "r²SCAN+U single point with independent-particle optics (14 atoms, 144 k-points, 36-point k-mesh for the optics, 110 bands, k·p interpolation between the k-points, spin-polarised): 21 s on 16 vCPUs (AMD EPYC).", "r²SCAN+U single point with independent-particle optics (14 atoms, 144 k-points, 1 k-point for the optics, 36 empty bands, spin-polarised): 8 s on 16 vCPUs (AMD EPYC).", "Together these used 15 vCPU-minutes."]}}